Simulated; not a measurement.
{"formula": "Ti", "space_group": "P6_3/mmc", "property": "relaxed structure and ground state", "method": {"name": "AM05", "program": "VASP 6.6.1", "in_general": "The crystal is relaxed with density functional theory in VASP, a plane-wave PAW code, using AM05, a GGA functional, with spin. DFT starts from a learned potential's guess (PET-MAD or PET-OMat) where that lies near the starting structure, and from the starting structure too where the guess goes far. A few collinear magnetic orders are tried wherever a moment survives, and the relaxation keeps the starting symmetry unless such an order lowers it. All this is at 0 K, for perfectly ordered crystals, without zero-point energy, spin–orbit coupling, a Hubbard U or long-range dispersion forces. VASP gives the energies, forces and stresses, and our own optimiser moves the atoms and the cell, with the stress corrected for the finite cutoff."}, "structure": {"cell": {"a": 2.902, "c": 4.594}, "sites": [["Ti", "2c", "1/3", "2/3", 0.25]], "relaxed_in": "AM05", "starting_structure": "a measured one from the Crystallography Open Database", "before_relaxation": {"space_group": "P6_3/mmc", "cell": {"a": 2.95, "c": 4.686}, "sites": [["Ti", "2c", "1/3", "2/3", 0.25]]}}, "values": {"volume_Å3_per_atom": 16.75, "density_g_per_cm3": 4.75, "formation_energy_eV_per_atom": 0.016, "band_gap_eV": 0.0, "magnetic_order": "none"}, "measured": ["Measured at an unlisted temperature: a = 2.950 Å and c = 4.686 Å (Acta Geologica Sinica 87, 1275, 2013; COD 9017383). The relaxed volume is 5.1% smaller."], "notes_on_the_results": {"notes": ["Relaxed Ti: space group P6_3/mmc, 2 atoms in the primitive cell, 16.75 Å³ per atom, 4.75 g/cm³", "Neighbours: Ti has 12 Ti (6 at 2.84 and 6 at 2.90 Å) [anticuboctahedron].", "Formation energy: 0.016 eV per atom, from ω-Ti (space group P6/mmm; AM05 puts this form 16 meV per atom lower than hcp Ti).", "Magnetism: no moments. No lower state came from starting with parallel or opposed spins.", "Band gap (AM05): none, so it is a metal. The density of states at the Fermi level, averaged over about 0.1 eV, is 0.96 per eV per atom."]}, "run_times": {"this_calculation": ["VASP, AM05 single point, 7 runs (light settings): from 9 s (2 atoms, 144 k-points, spin-polarised) to 47 s (4 atoms, 784 k-points, spin-polarised) on 16 vCPUs, summing to 2.5 min.", "The learned potential PET-OMat, finite-difference Hessian to precondition DFT's relaxation, 2 runs (2 atoms): 10 to 11 s each on 4 vCPUs (Intel Xeon).", "VASP, AM05 relaxation, 2 runs (2 atoms, 3 steps): 30 s (1,764 k-points) and 90 s (3,888 k-points) on 16 vCPUs.", "VASP, AM05 single point with band energies (2 atoms, 1,764 k-points, bands at 259 k-points): 24 s on 16 vCPUs (Intel Xeon).", "Together these used 81 vCPU-minutes."]}}